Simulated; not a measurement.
{"formula": "Li4PbRhO6", "space_group": "C2", "property": "band gap", "method": {"name": "HSE06, without phonons or spin–orbit coupling", "program": "dft", "known_error": "In our one test on a magnet of a 4d or 5d metal HSE06's gap was about 2 eV wider than the measured one, and in 44 magnetic insulators of 3d metals it missed by 0.7 eV on average."}, "notes": ["The least direct gap is taken within one spin.", "Spin–orbit coupling, which is left out, may narrow this gap.", "In our tests on 186 insulators with lead, it took 0.3 eV off the gap in the median, and up to 1.4.", "HSE06's band edges were sought on its k-mesh, at points where the ground state's bands lie at or near their edges, and where its own levels pointed to a narrower gap. So a place that symmetry doesn't fix is usually taken from those bands, and is only rough.", "An atomic sphere holds only a third to three quarters of a 4d or 5d ion's spin.", "Coordinates of k are in the reciprocal axes of the conventional cell.", "The remaining notes are on the crystal's structure and ground state.", "The magnetic orders were compared without spin–orbit coupling, which is strong on Rh, and can change which is lowest.", "r²SCAN can choose the wrong magnetic order, or give one to a crystal that really has none."], "caution": "Some of these results are doubtful; see the notes after them.", "structure": {"cell": {"a": 5.322, "b": 9.347, "c": 5.134, "beta": 108.28}, "sites": [["Li", "2a", 0, 0, 0], ["Li", "2a", 0, 0.2841, 0], ["Li", "2a", 0, 0.6765, 0], ["Li", "2b", 0, 0.8122, 0.5], ["Pb", "2b", 0, 0.4838, 0.5], ["Rh", "2b", 0, 0.1499, 0.5], ["O", "4c", 0.2217, 0.0031, 0.7345], ["O", "4c", 0.2413, 0.1499, 0.2612], ["O", "4c", 0.2253, 0.305, 0.7356]], "relaxed_in": "r²SCAN", "starting_structure": "a calculated one from the Open Quantum Materials Database"}, "values": {"band_gap_eV": 1.51, "gap_type": "indirect", "valence_top_at": "zone-boundary point k = (0, 1, 0)", "conduction_bottom_at": "Γ", "least_direct_gap_eV": 1.59, "least_direct_gap_at": "near k = (0.47, 0, −0.55)", "band_gap_with_spin_orbit_eV": null, "sizes_of_the_largest_moments_within_atomic_spheres_μB": {"Rh": 0.59, "O": 0.11}}, "ground_state": {"method": "r²SCAN", "program": "dft", "energy_above_hull_meV_per_atom": 8, "band_gap_eV": 0.08, "band_gap_with_spin_orbit_eV": 0.07, "magnetic_order": "ferromagnetic", "kind_of_order_is_decided_in_this_method": false}, "notes_on_the_results": {"notes": ["Both edges belong to the minority spin.", "HSE06 can hold up moments and open a false gap in a compound of a 4d or 5d metal that is really a metal, as many ruthenates and molybdates are.", "HSE06 with spin–orbit coupling isn't set up here for magnets. The change that the coupling makes in r²SCAN would leave a gap of 1.50 eV, but what it does to this partly filled shell there needn't hold in HSE06.", "The remaining notes are on the crystal's structure and ground state.", "The magnetic order is undecided, since the lowest states are too close to rank with confidence.", "The gap depends on the order: in r²SCAN and on the same k-points, another state, with opposed spins and no net moment, has a gap that is 0.14 eV wider."]}, "run_times": {"this_property": ["HSE06 single point with band energies, 4 runs (12 atoms, 4×4×4 k-mesh, spin-polarised): from 23 s (bands at 2 k-points) to 80 s (bands at 16 k-points) on 16 vCPUs, summing to 3.3 min."]}}